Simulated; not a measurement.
{"conductor": "OsAl (CsCl type)", "space_group": "Pm-3m (221)", "shape": "a free-standing (111) film with both faces ending in Al", "atoms_in_the_bare_cut's_repeat": "Al7Os6", "nominal_thickness_nm_at_r²SCAN's_lattice": 1.12, "series": ["The (111) films of OsAl (CsCl type) with both faces ending in Al", "Conductors' bare films of about 1.15 nm in thickness"], "about": "The ballistic conductance counts the channels that are open along the current, with the atoms at rest. It's the most that this perfect periodic structure could pass, with ideal contacts, and isn't a resistivity: a real line conducts far less once it's longer than a mean free path, and roughness can scatter its surface's states most.", "method": "Plane-wave PAW DFT in VASP, in r²SCAN, PBEsol, RPBE and PBEsol+SOC, at 450 eV, with the datasets Al and Os, about 15 Å of vacuum and no dipole correction. The structure is r²SCAN's, and in PBEsol and RPBE it's scaled evenly to that method's own bulk volume, without being relaxed again. PBEsol+SOC adds spin–orbit coupling to PBEsol's converged potential, without further self-consistency. The self-consistent run, which gives the work function, has a Gaussian smearing of 0.06 eV, and k-points that span 60 Å or more. In its fixed potential we took the bands and their slopes at 346 k-points in r²SCAN, on a mesh that is 2 times as fine near the Fermi level. Our own script then continued each level linearly across its cell of that mesh, found the chemical potential at 300 K, and averaged the number of open channels over the electrons' energies. The bulk's values are calculated likewise, along the same direction. The nominal thickness is that of a layer that holds the conductor's atoms at the bulk's mean volume for an atom. The excess energy is at 0 K, over as much of the bulk crystal as its atoms make, with the rest as Al metal. That is a lower bound, as the conductor may form a richer compound before it can stand beside that element. 1 fΩ m² is 10⁻¹⁵ Ω m², and one quantum is 77.5 µS.", "structure_found_by": "It's a flat cut through the crystal. It keeps r²SCAN's bulk lattice along its plane, in the shortest repeat. PBEsol relaxed all its atoms, both as cut and from a shaken start with no symmetry. The shaken one ended no lower, to within 6 meV, so r²SCAN then relaxed the other. Longer repeats and other packings weren't searched, so it needn't be the lowest form, and a real film might reconstruct or break up. r²SCAN's relaxation has 0.1 eV of smearing, and k-points that span 40 Å or more. With those it also tried a start with parallel moments and one with mixed signs. No moment of 0.1 μB stayed that lowers the cell by 3 meV, so the final runs start with no spin.", "tests": "Our sums gave free electrons' exact conductance within 1% in one, two and three dimensions, but they can miscount at a node or a small gap, usually upwards, unless the mesh there is very fine. Several metals' bulk conductances are within about 1% of those that a second code, our DFT code, gave by another method, and CoSi's and CuAl2's within 3%. A finer mesh moved most tested bulks' by at most about 1%. In seven films, of Cu, Ru, Mo, NiAl, MoP, CoSi and NbAs, a cutoff of 600 eV, 5 Å more vacuum, denser k-points or a finer mesh for the bands moved r²SCAN's conductance by at most 1.1%, its excess energy by 0.4% and its work function by 0.03 eV (0.7%). ", "lab_check": "The conductance hasn't been checked against measurements. The work functions missed our check, on 24 clean faces of ten elements, in films of 1.5 nm or more, against Derry, Kern and Worth's recommended values (as arXiv:1902.07811 quotes them). On average r²SCAN's were 0.28 eV (5.9%) off, PBEsol's 0.20 eV (4.2%) and RPBE's 0.41 eV (8.7%), mostly too low, where our mark was 5%. Their changes between faces were 38 to 43% off, against a mark of 35%, though about 89% had the right sign.", "results": {"r²SCAN": {"ballistic_conductance_along": {"[10-1]": {"in_quanta_of_2e2_over_h_per_nm_of_width": 11.4, "per_area_of_the_cross_section_per_fOhm_m2": 0.788, "the_bulk's_per_fOhm_m2": 1.36, "over_the_bulk's": 0.58, "quanta_with_the_chemical_potential_shifted_by_eV": {"-0.2": 11.8, "-0.1": 12.2, "+0.1": 10.3, "+0.2": 10.1}, "conductivity_over_the_bulk's_if_all_states_had_one_lifetime": 0.3}, "[1-21]": {"in_quanta_of_2e2_over_h_per_nm_of_width": 11.3, "per_area_of_the_cross_section_per_fOhm_m2": 0.777, "the_bulk's_per_fOhm_m2": 1.36, "over_the_bulk's": 0.569, "quanta_with_the_chemical_potential_shifted_by_eV": {"-0.2": 11.8, "-0.1": 12.3, "+0.1": 10.0, "+0.2": 9.9}, "conductivity_over_the_bulk's_if_all_states_had_one_lifetime": 0.3}}, "density_of_states_at_the_chemical_potential_per_eV_and_atom_of_the_conductor": 0.75, "the_bulk's_density_of_states": 0.623, "work_function_eV": 4.84, "excess_energy_eV_per_atom": 0.331, "excess_energy_per_nominal_surface_J_m2": 2.21}, "PBEsol": {"lengths_scaled_by": 0.9991, "ballistic_conductance_along": {"[10-1]": {"in_quanta_of_2e2_over_h_per_nm_of_width": 11.5, "per_area_of_the_cross_section_per_fOhm_m2": 0.793, "the_bulk's_per_fOhm_m2": 1.37, "over_the_bulk's": 0.579, "quanta_with_the_chemical_potential_shifted_by_eV": {"-0.2": 12.2, "-0.1": 12.3, "+0.1": 10.4, "+0.2": 10.3}, "conductivity_over_the_bulk's_if_all_states_had_one_lifetime": 0.29}, "[1-21]": {"in_quanta_of_2e2_over_h_per_nm_of_width": 11.3, "per_area_of_the_cross_section_per_fOhm_m2": 0.782, "the_bulk's_per_fOhm_m2": 1.38, "over_the_bulk's": 0.567, "quanta_with_the_chemical_potential_shifted_by_eV": {"-0.2": 12.0, "-0.1": 12.3, "+0.1": 10.1, "+0.2": 10.0}, "conductivity_over_the_bulk's_if_all_states_had_one_lifetime": 0.29}}, "density_of_states_at_the_chemical_potential_per_eV_and_atom_of_the_conductor": 0.812, "the_bulk's_density_of_states": 0.643, "work_function_eV": 4.8, "excess_energy_eV_per_atom": 0.337, "excess_energy_per_nominal_surface_J_m2": 2.26}, "RPBE": {"lengths_scaled_by": 1.0117, "ballistic_conductance_along": {"[10-1]": {"in_quanta_of_2e2_over_h_per_nm_of_width": 11.2, "per_area_of_the_cross_section_per_fOhm_m2": 0.765, "the_bulk's_per_fOhm_m2": 1.33, "over_the_bulk's": 0.574, "quanta_with_the_chemical_potential_shifted_by_eV": {"-0.2": 11.9, "-0.1": 12.1, "+0.1": 10.2, "+0.2": 10.0}, "conductivity_over_the_bulk's_if_all_states_had_one_lifetime": 0.288}, "[1-21]": {"in_quanta_of_2e2_over_h_per_nm_of_width": 11.1, "per_area_of_the_cross_section_per_fOhm_m2": 0.757, "the_bulk's_per_fOhm_m2": 1.34, "over_the_bulk's": 0.565, "quanta_with_the_chemical_potential_shifted_by_eV": {"-0.2": 11.8, "-0.1": 12.1, "+0.1": 9.83, "+0.2": 9.79}, "conductivity_over_the_bulk's_if_all_states_had_one_lifetime": 0.288}}, "density_of_states_at_the_chemical_potential_per_eV_and_atom_of_the_conductor": 0.857, "the_bulk's_density_of_states": 0.683, "work_function_eV": 4.64, "excess_energy_eV_per_atom": 0.287, "excess_energy_per_nominal_surface_J_m2": 1.87}, "PBEsol+SOC": {"lengths_scaled_by": 0.9991, "ballistic_conductance_along": {"[10-1]": {"in_quanta_of_2e2_over_h_per_nm_of_width": 9.91, "per_area_of_the_cross_section_per_fOhm_m2": 0.683, "the_bulk's_per_fOhm_m2": 1.25, "over_the_bulk's": 0.547, "quanta_with_the_chemical_potential_shifted_by_eV": {"-0.2": 10.8, "-0.1": 10.7, "+0.1": 9.56, "+0.2": 9.4}, "conductivity_over_the_bulk's_if_all_states_had_one_lifetime": 0.278}, "[1-21]": {"in_quanta_of_2e2_over_h_per_nm_of_width": 9.82, "per_area_of_the_cross_section_per_fOhm_m2": 0.677, "the_bulk's_per_fOhm_m2": 1.25, "over_the_bulk's": 0.542, "quanta_with_the_chemical_potential_shifted_by_eV": {"-0.2": 10.8, "-0.1": 10.7, "+0.1": 9.43, "+0.2": 9.34}, "conductivity_over_the_bulk's_if_all_states_had_one_lifetime": 0.278}}, "density_of_states_at_the_chemical_potential_per_eV_and_atom_of_the_conductor": 0.86, "the_bulk's_density_of_states": 0.63}}, "agreement_on_the_conductance_per_area": {"[10-1]": {"range_across_methods_as_percent_of_their_mean": 15, "it_is": "below the bulk's in every method"}, "[1-21]": {"range_across_methods_as_percent_of_their_mean": 14, "it_is": "below the bulk's in every method"}}, "inside_the_film": {"about": "In r²SCAN. The shares of the conductance along [10-1] weigh each state by its projections on the atoms' spheres, which favour d orbitals.", "layers": 13, "spacings_of_the_top_layers_in_the_bulk_and_here_A": [[0.865, 0.793], [0.865, 0.824], [0.865, 0.93]], "percent_of_the_conductance_by_layer_from_the_top": [["Al", 1.8], ["Os", 16.7], ["Al", 0.6], ["Os", 14.9], ["Al", 0.2], ["Os", 15.7], ["Al", 0.2], ["Os", 15.7], ["Al", 0.2], ["Os", 14.9], ["Al", 0.6], ["Os", 16.7], ["Al", 1.8]]}, "structure_in_r²SCAN": {"repeat_A": [[4.2392, 0.0, 0.0], [2.1196, 3.6713, 0.0]], "currents'_directions": {"[10-1]": [1.0, 0.0, 0.0], "[1-21]": [0.0, -1.0, 0.0]}, "atoms_A": [["Al", 0.0, 0.0, 7.601], ["Os", 2.12, 1.224, 8.394], ["Al", 4.239, 2.448, 9.218], ["Os", 0.0, 0.0, 10.148], ["Al", 2.12, 1.224, 10.973], ["Os", 4.239, 2.448, 11.816], ["Al", 0.0, 0.0, 12.7], ["Os", 2.12, 1.224, 13.584], ["Al", 4.239, 2.448, 14.427], ["Os", 0.0, 0.0, 15.252], ["Al", 2.12, 1.224, 16.182], ["Os", 4.239, 2.448, 17.006], ["Al", 0.0, 0.0, 17.799]]}, "run_times": ["r²SCAN relaxation of a bulk crystal, in VASP, 3 runs (1 to 2 atoms): 12 to 28 s each on 16 vCPUs (AMD EPYC).", "r²SCAN bands of a bulk crystal, in VASP (2 atoms): 427 s on 16 vCPUs (AMD EPYC).", "PBEsol relaxation of a bulk crystal, in VASP, 4 runs (1 to 2 atoms): 6 to 10 s each on 16 vCPUs (AMD EPYC, Intel Xeon).", "PBEsol bands of a bulk crystal, in VASP (2 atoms): 176 s on 16 vCPUs (AMD EPYC).", "RPBE relaxation of a bulk crystal, in VASP, 4 runs (1 to 2 atoms): 6 to 12 s each on 16 vCPUs (AMD EPYC).", "RPBE bands of a bulk crystal, in VASP (2 atoms): 134 s on 16 vCPUs (Intel Xeon).", "PBEsol bands with spin–orbit coupling of a bulk crystal, in VASP (2 atoms): 697 s on 16 vCPUs (AMD EPYC).", "PBEsol relaxation of a film, in VASP, 2 runs (13 atoms): 83 to 331 s each on 16 vCPUs (Intel Xeon).", "r²SCAN relaxation of a film, in VASP (13 atoms): 228 s on 16 vCPUs (Intel Xeon).", "r²SCAN single point of a film, in VASP, 2 runs (13 atoms): 321 to 1,096 s each on 16 vCPUs (AMD EPYC).", "r²SCAN bands of a film, in VASP (13 atoms): 1,903 s on 16 vCPUs (Intel Xeon).", "r²SCAN single point of a bulk crystal, in VASP, 2 runs (1 to 2 atoms): 20 to 96 s each on 16 vCPUs (AMD EPYC).", "PBEsol bands of a film, in VASP (13 atoms): 848 s on 16 vCPUs (AMD EPYC).", "PBEsol single point of a bulk crystal, in VASP, 2 runs (1 to 2 atoms): 5 to 34 s each on 16 vCPUs (AMD EPYC).", "RPBE bands of a film, in VASP (13 atoms): 888 s on 16 vCPUs (Intel Xeon).", "RPBE single point of a bulk crystal, in VASP, 2 runs (1 to 2 atoms): 37 to 38 s each on 16 vCPUs (AMD EPYC).", "PBEsol bands with spin–orbit coupling of a film, in VASP (13 atoms): 7,641 s on 16 vCPUs (AMD EPYC)."]}